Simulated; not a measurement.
{"formula": "Li2C2O4", "space_group": "P2_1/c", "property": "electric field gradients and quadrupole couplings", "method": {"name": "r²SCAN", "program": "dft", "known_error": "In our tests on 74 crystals, 83 quadrupole couplings of various elements lay typically 10% from the measured ones, and within 25% four times in five, though small ones can be far off."}, "notes": ["The gradients are for atoms at rest. Vzz is the tensor's principal value of largest size. A coupling is the size of eQVzz/h, for the isotope's tabulated quadrupole moment Q (Stone, IAEA, INDC(NDS)-0833, 2021). A site's number counts its element's sites in the structure's order.", "The remaining notes are on the crystal's structure and ground state.", "The gap in r²SCAN is typically 20 to 30% too narrow, by our tests."], "caution": "Some of these results are doubtful; see the notes after them.", "structure": {"cell": {"a": 3.327, "b": 5.145, "c": 9.304, "beta": 104.84}, "sites": [["Li", "4e", 0.1396, 0.0226, 0.2097], ["C", "4e", 0.4037, 0.1343, 0.5096], ["O", "4e", 0.1514, 0.2252, 0.3976], ["O", "4e", 0.5126, 0.2354, 0.6368]], "relaxed_in": "r²SCAN", "starting_structure": "a calculated one from the Materials Project"}, "values": {"sites": {"Li": {"Vzz_1e21_V_per_m2": 0.107, "asymmetry": 0.81, "Vzz_axis": "at 86° to its shortest bond (to O)", "isotope": "7Li", "quadrupole_coupling_size_MHz": 0.104, "highest_NQR_line_MHz": 0.057}, "C": {"Vzz_1e21_V_per_m2": 3.95, "asymmetry": 0.3}, "O1": {"Vzz_1e21_V_per_m2": -13.2, "asymmetry": 0.45, "isotope": "17O", "quadrupole_coupling_size_MHz": 8.15, "highest_NQR_line_MHz": 2.36}, "O2": {"Vzz_1e21_V_per_m2": -12.8, "asymmetry": 0.52, "isotope": "17O", "quadrupole_coupling_size_MHz": 7.93, "highest_NQR_line_MHz": 2.27}}}, "ground_state": {"method": "r²SCAN", "program": "dft", "energy_above_hull_meV_per_atom": 59, "magnetic_order": "none"}, "notes_on_the_results": {"notes": ["Where the asymmetry is near 1, Vzz's sign and axis say little."]}, "run_times": {"this_property": ["r²SCAN single point with electric field gradients (16 atoms, 240 k-points): 11 s on 4 vCPUs (AMD EPYC)."]}}